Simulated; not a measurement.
{"formula": "Y2ZnO4", "space_group": "C2/m", "property": "point defect", "of": {"defect": "interstitial H"}, "method": {"name": "DD-RSH-CAM supercell at one k-point, with the atoms held where r²SCAN left them after a search in PBEsol, and corrected for its size", "program": "VASP 6.6.1, with our DFT code for the band gap and the permittivities, and pydefect 0.10.1 for the correction", "known_error": "Hydrogen's levels were 0.13 eV from measured ones on average in eight semiconductors, though in wide gaps it came out deep where a shallow state is also seen."}, "notes": ["Charges from +1 to −1 were calculated, in a supercell of 70 atoms whose images lie 9.7 Å apart. There, at one mean-value k-point, away from Γ, VASP relaxed eleven defect structures with PBEsol, and then, with r²SCAN, the best at each charge that the defect held. A relaxation stops, often at its first step in the second functional, once it is predicted to gain under 4 meV more in the first or 8 meV in the second, and that gain is counted. One that runs out of steps may have up to 50 meV left. The size correction (after Kumagai and Oba) uses a static permittivity of 11 to 25 by axis.", "VASP then ran DD-RSH-CAM on four of the defect's structures and on the perfect cell, with the atoms held. Those are the states that were stable in r²SCAN or might become so, and the hybrid hasn't tested any other charge. The valence-band top is the perfect cell's highest level, moved by r²SCAN's step from its k-point to the true top, and the gap of 6.0 eV is DD-RSH-CAM's by our DFT code. DD-RSH-CAM's share of exact exchange falls from 100% at short range to 26% at long range, which is the inverse of the crystal's electronic permittivity, and is half way between at 0.3 Å.", "Only its likeliest places were calculated, so a lower one may have been missed. Only the nearest neighbours are listed, so longer bonds may be left out.", "In our tests on nine oxides of Zn, Cd or main-group metals, DD-RSH-CAM's gap was always wider than the measured one, by 0.7 eV on average. So this gap may be too wide, and levels may lie nearer one edge or both than is given.", "The remaining notes are on the crystal's structure and ground state.", "The gap in r²SCAN is typically 20 to 30% too narrow, by our tests."], "values": {"host_band_gap_eV": 6.03, "stable_charges": [1, -1], "transition_levels": [{"charges": "+1/-1", "above_valence_band_eV": 4.0, "below_conduction_band_eV": 2.02}]}, "structure": {"cell": {"a": 13.357, "b": 3.541, "c": 9.724, "beta": 121.08}, "sites": [["Y", "4i", 0.1132, 0, 0.4517], ["Y", "4i", 0.3433, 0, 0.1874], ["Zn", "4i", 0.349, 0, 0.7898], ["O", "4i", 0.0809, 0, 0.6544], ["O", "4i", 0.2548, 0, 0.3677], ["O", "4i", 0.298, 0, 0.9326], ["O", "4i", 0.4546, 0, 0.7211]], "relaxed_in": "r²SCAN", "starting_structure": "a guess, made by putting other elements into another crystal's structure, and relaxing or resizing it with learned potentials"}, "ground_state": {"method": "r²SCAN", "program": "our DFT code", "energy_above_hull_meV_per_atom": 63, "magnetic_order": "none"}, "notes_on_the_results": {"notes": ["As the Fermi level rises through the gap, the defect's charge goes from +1 to −1. (+1/−1) lies 4.00 eV above the valence-band top and 2.02 eV below the conduction-band bottom. It takes more than one electron at once (negative U), and there the charge 0 lies 1.22 eV higher.", "Counting from the valence-band top, the study from r²SCAN's energies, in HSE06's gap of 4.6 eV, has (+1/−1) at 2.73 eV. That puts (+1/−1) 1.90 eV below HSE06's conduction-band bottom.", "At a charge of +1, it has 1 O at 0.99 Å. At a charge of −1, it has 2 Zn at 1.76 Å, and 2 Zn atoms have moved 0.8 Å towards it."]}, "run_times": {"this_property": ["Our DFT code, r²SCAN DFPT permittivity and Born charges with their ground state (14 atoms, 54 k-points, further k-points of its own for the field's response): 14 s on 16 vCPUs (AMD EPYC).", "Our DFT code, RPA@r²SCAN dielectric matrix at one q-point with its ground state (14 atoms, 3 k-points, 822 empty bands, 150 eV screening cutoff): 11 s on 16 vCPUs (Intel Xeon).", "Our DFT code, DD-RSH-CAM single point (14 atoms, 36 k-points): 45 s on 16 vCPUs (Intel Xeon).", "Our DFT code, DD-RSH-CAM's screened stand-in single point with band energies (14 atoms, 36 k-points, bands at 2 k-points): 63 s on 16 vCPUs (Intel Xeon).", "Our DFT code, r²SCAN single point (14 atoms, 54 k-points): 9 s on 4 vCPUs (Intel Xeon).", "Our DFT code, HSE06 single point with band energies (14 atoms, 36 k-points, bands at 2 k-points): 43 s on 16 vCPUs (Intel Xeon).", "Our DFT code, r²SCAN single point with band energies (14 atoms, 108 k-points, bands at 4 k-points): 16 s on 4 vCPUs (Intel Xeon).", "Our DFT code, r²SCAN DFPT Γ-point phonons, permittivity and Born charges with their ground state (14 atoms, 54 k-points, further k-points of its own for the field's response): 34 s on 16 vCPUs (AMD EPYC).", "pydefect, finite-size charge corrections, 19 runs: 2 to 5 s each on 4 vCPUs, summing to 52 s.", "Its runs, timed or not, include those on the perfect crystal, and the semilocal search for the defect's structures."]}}